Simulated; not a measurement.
{"formula": "La2IrCuGe4", "space_group": "Amm2", "property": "electric field gradients and quadrupole couplings", "method": {"name": "r²SCAN", "program": "dft", "known_error": "These runs use's own PAW data, which differ from the ground state's."}, "notes": ["The gradients are for atoms at rest. Vzz is the tensor's principal value of largest size. A coupling is the size of eQVzz/h, for the isotope's tabulated quadrupole moment Q (Stone, IAEA, INDC(NDS)-0833, 2021). A site's number counts its element's sites in the structure's order.", "Spin–orbit coupling is left out, which can move the gradients at and beside Ir. In our tests it moved some heavy elements' by next to nothing, and Bi's in Bi₂Se₃ by over half."], "caution": "Some of these results are doubtful; see the notes after them.", "structure": {"cell": {"a": 4.355, "b": 4.397, "c": 17.156}, "sites": [["La", "2a", 0, 0, 0], ["La", "2b", 0.5, 0, 0.219], ["Ir", "2a", 0, 0, 0.7946], ["Cu", "2b", 0.5, 0, 0.4369], ["Ge", "2a", 0, 0, 0.3637], ["Ge", "2a", 0, 0, 0.6534], ["Ge", "2b", 0.5, 0, 0.5752], ["Ge", "2b", 0.5, 0, 0.8639]], "relaxed_in": "r²SCAN", "starting_structure": "a calculated one from the Open Quantum Materials Database"}, "values": {"sites": {"La1": {"Vzz_1e21_V_per_m2": 1.13, "asymmetry": 0.41, "isotope": "139La", "quadrupole_coupling_size_MHz": 5.64, "highest_NQR_line_MHz": 1.19}, "La2": {"Vzz_1e21_V_per_m2": 6.08, "asymmetry": 0.12, "isotope": "139La", "quadrupole_coupling_size_MHz": 30.3, "highest_NQR_line_MHz": 6.48}, "Ir": {"Vzz_1e21_V_per_m2": 3.04, "asymmetry": 0.49, "Vzz_axis": "along b", "isotope": "191Ir", "quadrupole_coupling_size_MHz": 59.9, "highest_NQR_line_MHz": 31.1}, "Cu": {"Vzz_1e21_V_per_m2": -0.41, "asymmetry": 0.62, "isotope": "63Cu", "quadrupole_coupling_size_MHz": 2.19, "highest_NQR_line_MHz": 1.16}, "Ge1": {"Vzz_1e21_V_per_m2": 11.0, "asymmetry": 0.76, "isotope": "73Ge", "quadrupole_coupling_size_MHz": 52.3, "highest_NQR_line_MHz": 8.29}, "Ge2": {"Vzz_1e21_V_per_m2": 8.66, "asymmetry": 0.38, "isotope": "73Ge", "quadrupole_coupling_size_MHz": 41.1, "highest_NQR_line_MHz": 6.76}, "Ge3": {"Vzz_1e21_V_per_m2": 11.7, "asymmetry": 0.06, "isotope": "73Ge", "quadrupole_coupling_size_MHz": 55.3, "highest_NQR_line_MHz": 9.21}, "Ge4": {"Vzz_1e21_V_per_m2": 14.3, "asymmetry": 0.52, "isotope": "73Ge", "quadrupole_coupling_size_MHz": 68.0, "highest_NQR_line_MHz": 11.1}}}, "ground_state": {"method": "r²SCAN", "program": "dft", "energy_above_hull_meV_per_atom": 1, "magnetic_order": "none"}, "notes_on_the_results": {"notes": ["At Ir, a coarser mesh of k-points changes the gradient by 7%.", "By Löwdin's projections in the DFT code, Ir's d orbitals hold 8.09 electrons, and dxy + dx²−y² − (dxz + dyz)/2 − dz² is +0.04, with z along the axis of Vzz. These counts move charge from anions to cations, so they compare only between sites with like neighbours, and to about 0.03 electron. A positive imbalance makes Vzz more positive, but uneven p orbitals, which aren't counted, often outweigh it.", "The gradient at Ir is less sure than the known error says.", "At La1, La2, Cu, Ge1, Ge2, Ge3 and Ge4, a coarser mesh of k-points may change the gradient by up to a quarter, or by 0.04 × 10²¹ V/m² where it is small."]}, "run_times": {"this_property": ["r²SCAN single point with electric field gradients (8 atoms, 2,560 k-points): 5.0 min on 4 vCPUs (Intel Xeon).", "r²SCAN single point with electric field gradients on a coarser k-mesh as a check (8 atoms, 1,188 k-points): 97 s on 4 vCPUs (Intel Xeon).", "r²SCAN single point (8 atoms, 512 k-points): 45 s on 4 vCPUs (AMD EPYC).", "Together these used 30 vCPU-minutes."]}}